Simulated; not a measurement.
{"formula": "In2AsP", "space_group": "I-42d", "property": "point defect", "of": {"defect": "Mg on In's site"}, "method": {"name": "r²SCAN+rVV10 supercell at one k-point, searched from several starting structures in PBEsol, corrected for its size, and set against HSE06's band edges", "program": "VASP 6.6.1, with our DFT code for the band edges and the permittivity, and pydefect 0.10.1 for the correction", "known_error": "Twenty-four acceptors' levels were 0.26 eV from measured ones on average, and mostly too deep; formation energies were 0.5 eV off for Schottky and Frenkel pairs, nearly all in halides, and a like calculation of neutral oxygen vacancies was 0.8 eV off."}, "notes": ["Charges from +1 to −1 were calculated, in a supercell of 48 atoms whose images lie 11.2 Å apart. There, at one mean-value k-point, away from Γ, VASP relaxed eight defect structures with PBEsol, and then, with r²SCAN+rVV10, the best at each charge that the defect held. A relaxation stops, often at its first step in the second functional, once it is predicted to gain under 4 meV more in the first or 8 meV in the second, and that gain is counted. One that runs out of steps may have up to 50 meV left. The size correction (after Kumagai and Oba) uses a static permittivity of 13.9.", "Only the nearest neighbours are listed, so longer bonds may be left out."], "caution": "Some of these results are doubtful; see the notes after them.", "values": {"host_band_gap_eV": 0.91, "stable_charges": [0, -1], "transition_levels": [{"charges": "0/-1", "above_valence_band_eV": 0.03, "below_conduction_band_eV": 0.88, "kind": "shallow acceptor"}], "formation_energy_with_fermi_level_at_valence_band_top_eV": {"0": 1.02, "-1": 1.05}, "formation_energy_with_fermi_level_in_mid_gap_eV": 0.6, "growth_for_these_energies": {"favours_the_defect": "most", "chemical_potentials_from_elements_at_0_K_eV": {"Mg": -1.23, "In": -0.51}, "in_equilibrium_with": ["solid InAs from the Materials Project", "solid Mg₃P₂ from the Materials Project", "solid MgP₄ from the Materials Project"]}}, "structure": {"cell": {"a": 5.984, "c": 11.958}, "sites": [["In", "8d", 0.2606, 0.25, 0.125], ["As", "4a", 0, 0, 0], ["P", "4b", 0, 0, 0.5]], "relaxed_in": "r²SCAN+rVV10", "starting_structure": "a calculated one from the Alexandria database"}, "ground_state": {"method": "r²SCAN+rVV10", "program": "our DFT code", "energy_above_hull_meV_per_atom": 2, "magnetic_order": "none"}, "notes_on_the_results": {"notes": ["Aligned by the mean electrostatic potential, HSE06's valence-band top lies 0.18 eV below r²SCAN+rVV10's, and its conduction-band bottom 0.14 eV above r²SCAN+rVV10's, whose gap is 0.59 eV with the supercell's settings. Unless it is said below, a deep level stays put while those edges move, so its depth changes by that edge's shift.", "The level (0/−1) is shallow: no deeper state of its hole was found by a search that began in PBEsol, and a hydrogen-like model with a calculated band mass of 0.37 free-electron masses binds it by roughly 0.026 eV.", "At a charge of −1, it has 2 P at 2.49 Å and 2 As at 2.58 Å, where In had 2 P at 2.55 Å and 2 As at 2.63 Å.", "These energies put the crystal 2 meV per atom above its competing phases of other formulas, which is within the functional's error, so it is taken as level with them, which narrows the chemical potentials' range or fixes them.", "With the Fermi level at the valence-band top, the formation energy is 2.30 eV at a charge of +1. By these runs that charge is never stable, and in a larger cell the defect may not keep it.", "The remaining notes are on the crystal's structure and ground state.", "At its size, the gap in r²SCAN+rVV10 is typically 20 to 40% too narrow, by our tests, and can be under half the real one."]}, "run_times": {"this_property": ["Our DFT code, r²SCAN single point, 2 runs (8 atoms): 8 s (75 k-points) and 11 s (200 k-points) on 4 vCPUs (AMD EPYC).", "Our DFT code, r²SCAN single point with band energies, 3 runs (8 atoms): from 8 s (147 k-points, bands at 3 k-points) to 22 s (147 k-points, bands at 70 k-points) on 4 vCPUs (AMD EPYC), summing to 42 s.", "Our DFT code, HSE06 single point (8 atoms, 75 k-points): 27 s on 16 vCPUs (AMD EPYC).", "Our DFT code, r²SCAN DFPT Γ-point phonons, permittivity and Born charges with their ground state (8 atoms, 200 k-points, further k-points of its own for the field's response): 44 s on 16 vCPUs (AMD EPYC).", "pydefect, finite-size charge corrections, 7 runs: 2 to 3 s each on 4 vCPUs, summing to 16 s.", "Its runs, timed or not, include those on the perfect crystal, and any on an element, but not those behind its hull of competing phases."]}}